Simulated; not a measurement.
{"formula": "SrCrO3", "space_group": "P2_1/m", "property": "effective masses", "method": {"name": "r²SCAN+U without spin–orbit coupling or phonons, as the bare bands' conductivity masses, averaged over each edge's carriers at 300 K", "program": "The DFT code and BoltzTraP2 26.3.1"}, "notes": ["A carrier's mass is the harmonic mean over directions.", "The distance to the next band is the least at one k-point, among the states within 0.1 eV of the edge.", "The moments are held in their order, which a real crystal may have lost at 300 K. Another order, even of nearly the same energy, can halve or double a heavy mass.", "Values are capped at 50 mₑ. A heavier mass is only rough, and the interpolation's noise can make it far too light.", "These masses can depend strongly on the U, and with the same U two codes differed by a quarter in one of our tests. Real carriers in such a crystal may hop as small polarons, which are left out.", "The remaining notes are on the crystal's structure and ground state.", "r²SCAN+U can choose the wrong magnetic order, or give one to a crystal that really has none.", "With a U, an order of the d orbitals can distort a crystal far more than it really does."], "caution": "Some of these results are doubtful; see the notes after them.", "values": {"electron_mass_mₑ": 31, "electron_masses_by_direction_mₑ": {"at 5° from [101]": 20, "along b": 34, "at 6° from [10−1]": "over 50"}, "electron_density_of_states_mass_mₑ": 13, "effective_density_of_conduction_states_at_300_K_per_cm3": 1.1e+21, "distance_to_the_next_conduction_band_of_its_spin_eV": 0.0, "hole_mass_mₑ": 3.7, "hole_masses_by_direction_mₑ": {"along b": 2.5, "along [101]": 2.5, "along [10−1]": "over 50"}, "hole_density_of_states_mass_mₑ": 4.9, "effective_density_of_valence_states_at_300_K_per_cm3": 2.7e+20, "distance_to_the_next_valence_band_of_its_spin_eV": 0.0}, "structure": {"cell": {"a": 5.43, "b": 13.416, "c": 5.435, "beta": 119.17}, "sites": [["Sr", "2e", 0.0028, 0.25, 0.9825], ["Sr", "4f", 0.3352, 0.0944, 0.6593], ["Cr", "2a", 0, 0, 0], ["Cr", "4f", 0.3335, 0.6553, 0.6802], ["O", "2e", 0.514, 0.25, 0.0087], ["O", "2e", 0.5188, 0.25, 0.4773], ["O", "2e", 0.974, 0.25, 0.4734], ["O", "4f", 0.159, 0.5811, 0.3274], ["O", "4f", 0.1599, 0.5806, 0.8346], ["O", "4f", 0.3402, 0.0817, 0.167]], "relaxed_in": "r²SCAN+U (U = 1 eV on Cr)", "starting_structure": "a calculated one from the Materials Project"}, "ground_state": {"method": "r²SCAN+U", "program": "dft", "energy_above_hull_meV_per_atom": 36, "magnetic_order": "antiferromagnetic"}, "notes_on_the_results": {"notes": ["Electrons: 20.5 mₑ at 5° from [101], 33.7 along b and 54 at 6° from [10−1], with a harmonic mean of 30.9. Their density-of-states mass, with all bands and valleys, is 12.6 mₑ. At the edge's own wavevector, the next band of its spin lies 0.03 eV higher. Among the states within 0.1 eV of the edge, that vertical distance falls to zero.", "Holes: 2.46 mₑ along b, 2.49 along [101] and 590 along [10−1], with a harmonic mean of 3.70. Their density-of-states mass, with all bands and valleys, is 4.87 mₑ. At the edge's own wavevector, the next band of its spin lies 0.25 eV lower. Among the states within 0.1 eV of the edge, that vertical distance falls to zero.", "The gap of these bands, 0.33 eV, is well under HSE06's, 1.93, but HSE06 can overstate the gaps of such compounds, so either may be the nearer.", "The real crystal may be a metal, without these band edges.", "The magnetic cell is twice as large as the crystal's primitive cell. That folds the bands, so the next band can be the same one, brought from another wavevector.", "The remaining notes are on the crystal's structure and ground state.", "The crystal's relaxation began in space group P6_3/mmc with 30 atoms in the primitive cell, and didn't keep that symmetry.", "In our tests on oxides of tetravalent or pentavalent Cr, so narrow a gap in r²SCAN with a U was typically a quarter of HSE06's. So it may be several times too narrow, though the only one that we could set against measurement was too wide."], "on_the_method": {"known_error": "We have no test on magnets or on bands as narrow as its electrons' and holes', whose masses depend strongly on the functional and the U, and whose real carriers often hop as small polarons."}}, "run_times": {"this_property": ["r²SCAN+U single point with band energies, 10 runs (60 atoms, 72 k-points, spin-polarised): from 59 s (bands at 36 k-points) to 14 min (bands at 160 k-points) on 16 vCPUs, summing to 57 min.", "BoltzTraP2, band interpolation and Boltzmann transport (60 atoms, 26 bands, 707 irreducible k-points): 36 s on 4 vCPUs (AMD EPYC).", "Together these used 15 vCPU-hours."]}}